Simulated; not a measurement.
{"molecule": "Mo(C2H4)(CO)5", "what": "The cross section and rate for the ionisation of pentacarbonyl(ethylene)molybdenum by electrons, with its polarisability, in the gas", "formula": "C7H4MoO5", "ligands": {"C2H4": "ethylene", "CO": "carbonyl"}, "about": "Each species is calculated as one molecule in vacuum, in its lowest form found. Molecules are chosen to fill series, and some have never been made.", "series": ["The ions of M(C2H4)(CO)5, in the gas", "The ions of Mo(CO)5L (L neutral), in the gas", "The ions of Mo(C2H4)(CO)ₙ, in the gas"], "method": {"structure": "The lowest form found of the neutral, a singlet, from starts that the learned potential OrbMol-v2 proposed. It was relaxed in ωB97X-D3(BJ), in PySCF.", "cross_section": "The binary-encounter-Bethe (BEB) model of Kim and Rudd (Phys. Rev. A 50, 3954), a formula with no fitted constant, on the binding and kinetic energies of Hartree–Fock orbitals from PySCF 2.15.1. Those are in def2-TZVP. The level with the largest share (100%) of the orbital that ωB97X-D3(BJ)'s ion lacks is moved to ωB97M-V's vertical ionisation energy, as is any that lies above that, and the others keep Hartree–Fock's energies, which are often too deep. The rates depend strongly on those levels, so they're rougher than the peak. It's the total over all the ions that a collision gives, but leaves out excitation followed by autoionisation. Orbitals of like energies are listed together. Atoms beyond Ne have that basis uncontracted, and SBKJC core potentials, after Huo and Kim (Chem. Phys. Lett. 319, 576). Ionisation from those cores is left out.", "on_G₀W₀'s_levels": "The same sum, on ωB97X-D3(BJ)'s orbitals in that basis, with their binding energies from PySCF's G₀W₀ (density-fitted, by analytic continuation), and with no level moved. Each estimates a band of the photoelectron spectrum, without spin–orbit coupling, though beyond about 20 eV a real band often breaks up into satellites. Levels that DFT puts deeper than 40 eV only keep DFT's energies, and are marked so. A level's make-up is Löwdin's, in the free atoms' orbitals.", "dipole_and_polarisability": "ωB97M-V without its VV10 term, in PySCF, with all electrons in x2c-TZVPPall and diffuse functions. The polarisability is the electronic part alone, from the dipole in small static fields."}, "checks_against_measurements": ["On 1 measured peak cross section of a transition metal's compound, BEB on Hartree–Fock's levels is off by 0.30 Å² (2.0%), but that is too few to judge. BEB on G₀W₀'s levels is off by 9.7%.", "The rates, and the cross sections away from the peak, aren't checked.", "On 23 measured first photoelectron bands of transition metals' compounds (mostly closed shells), G₀W₀ is off by a mean of 0.25 eV (2.6%) and at most 0.7 eV, which passes the limit of 5% that was set beforehand. Their deeper levels aren't checked.", "On 16 measured polarisabilities (of hydrides, halides, three metallocenes and OsO4), ωB97M-V is off by a mean of 0.31 Å³ (3.6%), which passes the limit of 6% that was set beforehand, as do its trends. It had no case like this one, so this counts as unchecked."], "vertical_ionisation_energy_eV": {"ωB97M-V": 7.79, "PBE0-D3(BJ)": 8.08, "r²SCAN-D4": 8.2, "B2GP-PLYP-D3(BJ)": 8.17}, "Hartree–Fock_orbitals_[binding_eV,kinetic_eV,electrons]": [[8.5, 44.9, 2, "moved to the ionisation energy"], [8.7, 43.0, 4], [11.8, 31.0, 2], [14.7, 28.8, 2], [15.9, 51.3, 4], [16.4, 42.0, 2], [16.9, 46.3, 2], [17.1, 54.1, 6], [17.5, 50.9, 12], [17.8, 47.9, 4], [18.5, 27.8, 2], [18.9, 48.9, 2], [21.8, 69.6, 8], [22.5, 60.8, 2], [22.7, 34.7, 2], [29.0, 39.0, 2], [41.0, 77.5, 10], [49.9, 49.0, 6], [81.0, 32.6, 2], [308.8, 436.1, 14], [562.0, 794.4, 10]], "BEB_cross_section_Å²": {"8 eV": 0.0383, "10 eV": 0.825, "12 eV": 1.82, "15 eV": 3.33, "20 eV": 6.7, "30 eV": 13.7, "50 eV": 20.3, "70 eV": 22.4, "100 eV": 22.6, "200 eV": 19.0, "500 eV": 11.6, "1000 eV": 7.19}, "its_peak": {"eV": 87, "Å²": 22.7}, "BEB_rate_coefficient_for_Maxwellian_electrons_m³_per_s": {"kT = 2 eV": {"value": 9.3e-16, "with_the_methods'_highest_and_lowest_ionisation_energies": [8.2e-16, 9.3e-16]}, "kT = 3 eV": {"value": 5.4e-15, "with_the_methods'_highest_and_lowest_ionisation_energies": [5e-15, 5.4e-15]}, "kT = 5 eV": {"value": 2.9e-14, "with_the_methods'_highest_and_lowest_ionisation_energies": [2.8e-14, 2.9e-14]}, "kT = 10 eV": {"value": 1.4e-13, "with_the_methods'_highest_and_lowest_ionisation_energies": [1.4e-13, 1.4e-13]}}, "on_G₀W₀'s_levels": {"G₀W₀_levels_[binding_eV,kinetic_eV,electrons,make-up]": [[7.8, 47.5, 2, "66% Mo 4d, 20% O 2p"], [8.1, 45.7, 4, "62% Mo 4d, 20% O 2p"], [11.0, 33.7, 2, "84% C 2p"], [13.5, 29.3, 2, "50% C 2p, 46% H 1s"], [13.6, 52.4, 4, "41% C 2s, 29% C 2p"], [14.4, 45.4, 2, "45% C 2p"], [15.0, 43.8, 2, "41% C 2p, 24% O 2p"], [15.4, 54.3, 10, "61% O 2p, 26% C 2p"], [15.8, 51.1, 10, "60% O 2p, 33% C 2p"], [16.1, 50.9, 4, "50% O 2p, 30% C 2p"], [16.7, 29.0, 2, "60% C 2p, 22% H 1s"], [18.6, 69.7, 8, "54% O 2p, 20% O 2s"], [19.1, 58.0, 2, "32% O 2p, 28% C 2s"], [20.0, 34.7, 2, "34% C 2s, 34% H 1s"], [24.8, 39.7, 2, "63% C 2s, 21% H 1s"], [34.5, 78.7, 10, "58% O 2s"], [44.6, 49.3, 6, "96% Mo 4p", "DFT's"], [71.6, 33.0, 2, "93% Mo 4s", "DFT's"], [282.3, 435.4, 14, "99% C 1s", "DFT's"], [525.3, 793.7, 10, "100% O 1s", "DFT's"]], "BEB_cross_section_Å²": {"8 eV": 0.0362, "10 eV": 1.05, "12 eV": 2.16, "15 eV": 3.97, "20 eV": 9.03, "30 eV": 17.3, "50 eV": 24.5, "70 eV": 26.6, "100 eV": 26.5, "200 eV": 21.9, "500 eV": 13.3, "1000 eV": 8.2}, "its_peak": {"eV": 82, "Å²": 26.8}, "BEB_rate_coefficient_for_Maxwellian_electrons_m³_per_s": {"kT = 2 eV": 1.2e-15, "kT = 3 eV": 6.8e-15, "kT = 5 eV": 3.7e-14, "kT = 10 eV": 1.8e-13}, "agreement": "Its first level, at 7.79 eV, is within 1% of ωB97M-V's vertical ionisation energy. Its peak is 18% above that on Hartree–Fock's levels, and its rate at kT = 3 eV is 26% above theirs."}, "in_ωB97M-V": {"dipole_moment_D": 2.43, "mean_polarisability_Å³": 22.2}, "atoms_in_ωB97X-D3(BJ)_Å": "Mo 0.000 0.000 0.000; C -1.996 -1.329 -0.073; C -1.169 -1.797 -1.078; H -2.827 -0.659 -0.307; H -2.068 -1.864 0.878; H -1.338 -1.500 -2.116; H -0.579 -2.705 -0.931; C 1.317 -0.611 -1.453; O 2.066 -0.933 -2.252; C 1.385 1.368 0.503; O 2.174 2.148 0.789; C -1.139 0.785 1.519; O -1.752 1.238 2.369; C 0.801 -1.366 1.306; O 1.247 -2.124 2.034; C -0.869 1.299 -1.329; O -1.350 2.025 -2.069", "run_times": ["ωB97X-D3(BJ) relaxations of a neutral species, with its vibrations, and its single points in four functionals and with spin–orbit coupling, and its ions at that structure, its Hartree–Fock orbitals and its dipole in small fields, in PySCF (17 atoms): 2,472 s on 16 vCPUs (AMD EPYC).", "ωB97X-D3(BJ) single points of a neutral and its cation, with the neutral's Hartree–Fock orbitals and G0W0 levels, in PySCF (17 atoms): 609 s on 16 vCPUs (AMD EPYC)."]}